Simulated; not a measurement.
{"formula": "Ca3Si4P6", "space_group": "P2_1/m", "property": "band gap under pressure", "method": {"name": "r²SCAN, from cells of slightly less and more volume with the shape and atoms relaxed, at 0 K", "program": "dft", "known_error": "In our tests of r²SCAN on nine mostly stiff crystals without moments, the gap's dE/d ln V was on average 1.0 eV from the measured one and its dE/dP 7 meV per GPa, though a soft crystal's error per GPa can be many times that."}, "caution": "Some of these results are doubtful; see the notes after them.", "structure": {"cell": {"a": 7.275, "b": 7.096, "c": 10.765, "beta": 99.85}, "sites": [["Ca", "2e", 0.0034, 0.25, 0.0211], ["Ca", "2e", 0.4167, 0.25, 0.6632], ["Ca", "2e", 0.9098, 0.25, 0.6482], ["Si", "2e", 0.3216, 0.25, 0.3151], ["Si", "2e", 0.8358, 0.25, 0.3166], ["Si", "4f", 0.4758, 0.5767, 0.9038], ["P", "2e", 0.113, 0.25, 0.4446], ["P", "2e", 0.6076, 0.25, 0.4366], ["P", "4f", 0.1891, 0.0028, 0.8118], ["P", "4f", 0.2824, 0.5028, 0.1869]], "relaxed_in": "r²SCAN", "starting_structure": "a guess, made by putting other elements into another crystal's structure, and relaxing or resizing it with learned potentials"}, "values": {"gap_slope_with_pressure_meV_per_GPa": -33.0, "gap_slope_with_log_volume_eV": 1.93, "least_direct_gap_slope_with_log_volume_eV": 1.82, "hydrostatic_bulk_modulus_GPa": 58.3}, "ground_state": {"method": "r²SCAN", "program": "dft", "energy_above_hull_meV_per_atom": 59, "band_gap_eV": 0.56, "magnetic_order": "none"}, "notes_on_the_results": {"notes": ["With 2% less and more volume (steps of 0.02 in ln V), and the shape and atoms relaxed, the pressure changes by +1.23 and −1.10 GPa, which is a bulk modulus of 58.3 GPa. Each 1% of volume changes a by 0.24%, b by 0.48% and c by 0.29%, and the angles too.", "The r²SCAN gap changes by −39 meV when squeezed and by +38 meV when stretched, so dE/d ln V is 1.93 eV and dE/dP is −33.0 meV per GPa.", "The least direct gap changes by −37 meV when squeezed and by +36 meV when stretched, so its dE/d ln V is 1.82 eV and its dE/dP is −31.2 meV per GPa.", "Its elastic constants didn't settle whether the structure is mechanically stable, and these results are for it with its symmetry kept.", "The remaining notes are on the crystal's structure and ground state.", "At its size, the gap in r²SCAN is typically 20 to 40% too narrow, by our tests, and can be under half the real one."]}, "run_times": {"this_property": ["r²SCAN relaxation in a fixed cell, 7 runs (26 atoms, 72 k-points): from 22 s (4 steps) to 42 s (5 steps) on 16 vCPUs (AMD EPYC), summing to 3.4 min.", "r²SCAN single point with band energies, 3 runs (26 atoms, 48 k-points): from 12 s (bands at 44 k-points) to 16 s (bands at 41 k-points) on 16 vCPUs (AMD EPYC), summing to 43 s.", "Together these used 66 vCPU-minutes."]}}